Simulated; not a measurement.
{"formula": "CsNa2Cu3P2", "space_group": "R-3m", "property": "Bader charges", "method": {"name": "r²SCAN, with Bader's analysis of the density", "program": "our DFT code", "known_error": "In our tests on over 100 crystals, our DFT code's and VASP's mean charges of an element differed by 0.01 e in the median, and by about 0.3 e at most, in perchlorates, where our DFT code's match a calculation with all the electrons."}, "notes": ["A Bader charge is not an oxidation state: in a salt it's usually smaller, and in an alloy it also counts how the atoms share the space.", "Our own script averages the atoms' charges, and gives any maximum of the density on a bond between two like atoms of a non-metal or metalloid to those atoms."], "structure": {"cell": {"a": 5.228, "c": 23.025}, "sites": [["Cs", "3a", 0, 0, 0], ["Na", "6c", 0, 0, 0.4293], ["Cu", "9d", 0.5, 0, 0.5], ["P", "6c", 0, 0, 0.2391]], "relaxed_in": "r²SCAN", "starting_structure": "a calculated one, made by putting other elements into a structure from the Materials Project or the Crystallography Open Database and relaxing it with the learned potential PET-OMat"}, "values": {"mean_charges_e": {"Cs": 0.71, "Na": 0.83, "Cu": -0.02, "P": -1.15}, "mean_basin_volumes_Å3": {"Cs": 39.4, "Na": 10.4, "Cu": 17.7, "P": 34.2}}, "ground_state": {"method": "r²SCAN", "program": "our DFT code", "energy_above_hull_meV_per_atom": 0, "magnetic_order": "none"}, "notes_on_the_results": {"notes": ["The remaining notes are on the crystal's structure and ground state.", "At its size, the gap in r²SCAN is typically 20 to 40% too narrow, by our tests, and can be under half the real one."]}, "run_times": {"this_property": ["Our DFT code, r²SCAN single point with Bader charges (8 atoms, 196 k-points): 19 s on 4 vCPUs (Intel Xeon)."]}}